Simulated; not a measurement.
{"formula": "YPd3Sb2", "space_group": "C2/m", "property": "Mössbauer parameters", "of": {"nucleus": "121Sb"}, "method": {"name": "r²SCAN", "program": "dft", "known_error": "In our tests its isomer shifts missed 16 measured ones by 0.5 mm/s on average, and its quadrupole couplings missed 83 measured ones of various elements, three of them Sb's, by 10% in the median."}, "notes": ["The parameters are for atoms at rest. Velocities are for the γ ray of 37.13 keV. The coupling is eQVzz, for the ground level's tabulated quadrupole moment Q of −543 mb (Stone, IAEA, INDC(NDS)-0833, 2021). A site's number counts its element's sites in the structure's order.", "The isomer shift is against InSb, from the density at the nucleus by a straight line that is fitted to the measured shifts of 16 sites. In our tests that line put InSb itself at +0.47 mm/s, and not at zero. How well it ranks similar crystals hasn't been tested.", "Spin–orbit coupling is left out, which can move the gradients at and beside Sb. In our tests it moved some heavy elements' by next to nothing, and Bi's in Bi₂Se₃ by over half.", "Where the asymmetry is near 1, the signs and Vzz's axis say little."], "values": {"sites": {"Sb1": {"isomer_shift_mm_per_s": 1.91, "quadrupole_coupling_mm_per_s": 1.83, "Vzz_1e21_V_per_m2": -4.17, "asymmetry": 0.4, "Vzz_axis": "at 37° to its shortest bond (to Pd)"}, "Sb2": {"isomer_shift_mm_per_s": 2.02, "quadrupole_coupling_mm_per_s": -2.68, "Vzz_1e21_V_per_m2": 6.11, "asymmetry": 0.92, "Vzz_axis": "at 27° to its shortest bond (to Pd)"}, "Sb3": {"isomer_shift_mm_per_s": 1.91, "quadrupole_coupling_mm_per_s": -4.24, "Vzz_1e21_V_per_m2": 9.68, "asymmetry": 0.48, "Vzz_axis": "at 20° to its shortest bond (to Pd)"}}, "mean_isomer_shift_mm_per_s": 1.95}, "structure": {"cell": {"a": 17.463, "b": 4.261, "c": 10.277, "beta": 106.96}, "sites": [["Y", "2a", 0, 0, 0], ["Y", "4i", 0.1606, 0, 0.7046], ["Pd", "2d", 0, 0.5, 0.5], ["Pd", "4i", 0.0427, 0, 0.3257], ["Pd", "4i", 0.2166, 0, 0.3922], ["Pd", "4i", 0.3179, 0, 0.0331], ["Pd", "4i", 0.3899, 0, 0.8172], ["Sb", "4i", 0.195, 0, 0.1304], ["Sb", "4i", 0.3621, 0, 0.5458], ["Sb", "4i", 0.457, 0, 0.2164]], "relaxed_in": "r²SCAN", "starting_structure": "a guess, made by putting other elements into a known structure and scaling its cell"}, "ground_state": {"method": "r²SCAN", "program": "dft", "energy_above_hull_meV_per_atom": 62, "magnetic_order": "none"}, "notes_on_the_results": {"notes": ["By Löwdin's projections, Sb1's valence shell holds 1.53 s and 3.64 p electrons, of which the p orbital along the axis of Vzz holds 1.25 electrons, and the two across it 1.19 each on average; Sb2's valence shell holds 1.52 s and 3.56 p electrons, of which the p orbital along the axis of Vzz holds 1.13 electrons, and the two across it 1.22 each on average; Sb3's valence shell holds 1.51 s and 3.68 p electrons, of which the p orbital along the axis of Vzz holds 1.14 electrons, and the two across it 1.27 each on average. These counts move charge from anions to cations, so they compare only between sites with like neighbours, and to about 0.03 electron. In our tests an imbalance of under 0.2 electron followed the gradient poorly. In a few test crystals an s electron was worth about −19 mm/s of shift, and a p electron +1."]}, "run_times": {"this_property": ["r²SCAN single point with electric field gradients, 2 runs (18 atoms): 26 s (288 k-points) and 27 s (540 k-points) on 16 vCPUs.", "r²SCAN single point (18 atoms, 288 k-points): 30 s on 16 vCPUs (AMD EPYC).", "Together these used 22 vCPU-minutes."]}}